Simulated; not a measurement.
{"formula": "CaLa2Bi9", "space_group": "P4/mmm", "property": "electric field gradients and quadrupole couplings", "method": {"name": "r²SCAN+rVV10", "program": "dft", "known_error": "In our tests on 74 crystals, 83 quadrupole couplings of various elements lay typically 10% from the measured ones, and within 25% four times in five, though small ones can be far off."}, "notes": ["The gradients are for atoms at rest. Vzz is the tensor's principal value of largest size. A coupling is the size of eQVzz/h, for the isotope's tabulated quadrupole moment Q (Stone, IAEA, INDC(NDS)-0833, 2021, and for Bi arXiv:2503.19488). A site's number counts its element's sites in the structure's order. The gradients are calculated with harder PAW data than usual, which can change the gradients at elements other than Bi by about a tenth.", "Spin–orbit coupling is left out, which can move the gradients at and beside Bi. In our tests it moved some heavy elements' by next to nothing, and Bi's in Bi₂Se₃ by over half."], "caution": "Some of these results are doubtful; see the notes after them.", "values": {"sites": {"Ca": {"Vzz_1e21_V_per_m2": 0.08, "asymmetry": 0.0, "isotope": "43Ca", "quadrupole_coupling_size_MHz": 0.075, "highest_NQR_line_MHz": 0.016}, "La": {"Vzz_1e21_V_per_m2": null}, "Bi1": {"Vzz_1e21_V_per_m2": 54.6, "asymmetry": 0.0, "Vzz_axis": "along c", "isotope": "209Bi", "quadrupole_coupling_size_MHz": 557, "highest_NQR_line_MHz": 92.9}, "Bi2": {"Vzz_1e21_V_per_m2": 66.8, "asymmetry": 0.01, "Vzz_axis": "at right angles to c", "isotope": "209Bi", "quadrupole_coupling_size_MHz": 681, "highest_NQR_line_MHz": 114}, "Bi3": {"Vzz_1e21_V_per_m2": 70.1, "asymmetry": 0.0, "Vzz_axis": "along c", "isotope": "209Bi", "quadrupole_coupling_size_MHz": 715, "highest_NQR_line_MHz": 119}, "Bi4": {"Vzz_1e21_V_per_m2": 55.3, "asymmetry": 0.07, "Vzz_axis": "at right angles to c", "isotope": "209Bi", "quadrupole_coupling_size_MHz": 564, "highest_NQR_line_MHz": 94.0}}}, "structure": {"cell": {"a": 4.94, "c": 15.048}, "sites": [["Ca", "1a", 0, 0, 0], ["La", "2g", 0, 0, 0.3354], ["Bi", "1c", 0.5, 0.5, 0], ["Bi", "2e", 0, 0.5, 0.5], ["Bi", "2h", 0.5, 0.5, 0.3323], ["Bi", "4i", 0, 0.5, 0.1638]], "relaxed_in": "r²SCAN+rVV10", "starting_structure": "a calculated one from the Alexandria database"}, "ground_state": {"method": "r²SCAN+rVV10", "program": "dft", "energy_above_hull_meV_per_atom": 35, "magnetic_order": "none"}, "notes_on_the_results": {"notes": ["In 10²¹ V/m², Vzz comes out as +0.42 (asymmetry 0.00) at La. That isn't given as a value, since it changes much with the k-points.", "By Löwdin's projections, Bi2's p orbital along the axis of Vzz holds 0.93 electrons, and the two across it 1.15 each on average; Bi3's p orbital along the axis of Vzz holds 0.92 electrons, and the two across it 1.17 each on average; Bi4's p orbital along the axis of Vzz holds 0.94 electrons, and the two across it 1.16 each on average. These counts move charge from anions to cations, so they compare only between sites with like neighbours, and to about 0.03 electron. In our tests such counts followed large changes of a gradient, but not always those of about 10%.", "At Ca, a coarser mesh of k-points may change the gradient by up to a quarter, or by 0.04 × 10²¹ V/m² where it is small.", "The remaining notes are on the crystal's structure and ground state.", "Spin–orbit coupling takes the ground state's density of states at the Fermi level from 0.53 to 0.69 per eV per atom. So large a change may come from a sharp peak, and is then unreliable."]}, "run_times": {"this_property": ["r²SCAN+rVV10 single point with electric field gradients, 2 runs (12 atoms, 800 eV cutoff): 38 s (256 k-points) and 52 s (486 k-points) on 16 vCPUs (AMD EPYC).", "r²SCAN+rVV10 single point (12 atoms, 256 k-points): 18 s on 16 vCPUs (AMD EPYC).", "Together these used 29 vCPU-minutes."]}}